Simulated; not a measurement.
{"formula": "Ba2C2I", "space_group": "P-1", "property": "relaxed structure and formation energy", "method": {"name": "r²SCAN+rVV10", "program": "dft"}, "notes": ["DFT took every step of the relaxation. No distortion of lower symmetry was looked for, except any that an order of spins or orbitals brings, so the crystal may be unstable against one.", "The values with spin–orbit coupling rest on a further run, with no atom moved. All the others leave it out.", "The hull is built from a list of measured and predicted phases of these elements, in the same method. Most of those were relaxed by a learned potential and then loosely by DFT, which in a few left the potential's cell as it was.", "The states at the Fermi level are averaged over about 0.1 eV.", "A label such as Ba1 counts that element's sites, in the structure's order."], "values": {"formation_energy_eV_per_atom": -0.787, "energy_above_hull_meV_per_atom": 0, "cohesive_energy_eV_per_atom": 5.05, "band_gap_eV": 0.0, "states_at_fermi_level_per_eV_per_atom": 0.3, "unenhanced_sommerfeld_coefficient_mJ_per_K2_per_mol_of_atoms": 0.71, "density_g_per_cm3": 4.69, "volume_Å3_per_atom": 30.12, "magnetic_order": "none", "formation_energy_with_spin_orbit_eV_per_atom": -0.782, "band_gap_with_spin_orbit_eV": 0.0, "states_at_fermi_level_with_spin_orbit_per_eV_per_atom": 0.3, "dimensions_of_bonding": 3, "is_polar": false, "nearest_neighbours_Å": {"C–C": 1.28, "Ba–C": 2.76, "Ba–I": 3.59}, "neighbours": {"Ba1": "5 C at 2.82 to 3.08 Å and 3 I (1 at 3.62, 1 at 3.67 and 1 at 3.68 Å)", "Ba2": "4 C at 2.76 to 3.01 Å and 3 I (1 at 3.59, 1 at 3.60 and 1 at 3.63 Å) [1 more C at 3.74 Å]", "C1": "1 C at 1.29 Å and 5 Ba at 2.76 to 3.04 Å", "C2": "1 C at 1.28 Å and 4 Ba at 2.82 to 3.08 Å", "I": "6 Ba at 3.59 to 3.68 Å"}, "lowest_mixture_of_other_formulas": [{"formula": "Ba2C3", "space_group": "C2/m", "share_of_atoms": 0.667, "formation_energy_eV_per_atom": -0.144, "structure_is_from": "our own calculations"}, {"formula": "BaI2", "space_group": "Pnma", "share_of_atoms": 0.3, "formation_energy_eV_per_atom": -2.096, "structure_is_from": "the Materials Project"}, {"formula": "Ba", "share_of_atoms": 0.033}], "energy_above_that_mixture_meV_per_atom": -62}, "structure": {"cell": {"a": 4.649, "b": 8.065, "c": 8.449, "alpha": 79.13, "beta": 75.54, "gamma": 88.19}, "sites": [["Ba", "2i", 0.0392, 0.3482, 0.3129], ["Ba", "2i", 0.3295, 0.1203, 0.7123], ["C", "2i", 0.1235, 0.9793, 0.4546], ["C", "2i", 0.4147, 0.4405, 0.4979], ["I", "2i", 0.3017, 0.7339, 0.0067]], "relaxed_in": "r²SCAN+rVV10", "before_relaxation": {"source": "a calculated one from the Open Quantum Materials Database", "space_group": "P-1", "cell": {"a": 4.69, "b": 8.138, "c": 8.552, "alpha": 78.94, "beta": 76.02, "gamma": 87.93}, "sites": [["Ba", "2i", 0.0362, 0.3495, 0.3142], ["Ba", "2i", 0.3336, 0.1185, 0.7123], ["C", "2i", 0.1223, 0.9799, 0.454], ["C", "2i", 0.4154, 0.44, 0.499], ["I", "2i", 0.2902, 0.7324, 0.0091]]}}, "notes_on_the_results": {"notes": ["Through its 5 C and 3 I, Ba1 shares faces with 2 Ba, edges with 11 Ba, and corners with 4 Ba. Through its 4 C and 3 I, Ba2 shares faces with 2 Ba, edges with 10 Ba, and corners with 4 Ba.", "The formation energy is relative to bcc Ba, graphite and solid I₂.", "Another structure of this formula, one from OQMD in space group C2/c, is level with the crystal, and has nearly the same volume.", "No moments survive from a start with parallel spins."], "on_the_method": {"known_error": "On compounds with a large volume per atom in our tests, it missed measured formation enthalpies by 0.06 eV per atom and volumes by 1.7% on average. Its competing phases and elements may have used any of our builds. Put on one zero, their energies agreed within 0.13 meV per atom in nine of ten, but about one magnetic run in fifty ended in another state."}}, "run_times": {"relaxation_and_ground_state": ["The learned potential PET-MAD, first guess at the structure, which DFT may not use (10 atoms): 10 s on 4 vCPUs (Intel Xeon).", "r²SCAN+rVV10 single point, 7 runs (10 atoms): from 4 s (128 k-points, light settings) to 15 s (128 k-points, spin-polarised, light settings) on 16 vCPUs, summing to 63 s.", "r²SCAN+rVV10 relaxation, 5 runs (10 atoms): from 10 s (54 k-points, 5 steps) to 32 s (128 k-points, 8 steps) on 16 vCPUs, summing to 96 s.", "r²SCAN+rVV10 single point with band energies (10 atoms, 160 k-points, bands at 434 k-points): 23 s on 16 vCPUs (Intel Xeon).", "r²SCAN+rVV10 single point with density of states (10 atoms, 72 k-points, 576-point k-mesh for the density of states): 9 s on 16 vCPUs (AMD EPYC).", "r²SCAN+rVV10+SOC single point with density of states (10 atoms, 72 k-points, 576-point k-mesh for the density of states): 1.9 min on 16 vCPUs (Intel Xeon).", "Together these used 81 vCPU-minutes."]}}